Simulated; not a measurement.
{"formula": "BaCo2(PO4)2·H2O", "space_group": "C2", "property": "electronic permittivity and Born charges", "method": {"name": "HSE06 perturbation theory, with the ions held, on the structure from r²SCAN+U (U = 2.3 eV on Co), in its magnetic order", "program": "dft", "known_error": "In our tests of HSE06 on 15 magnetic insulators, beside four in which it gave no value or didn't finish, the electronic permittivity was typically 6% from the measured one, and no crystal's mean error was much over 10%, except in two compounds of Eu, whose values were 20 and 51% too high, but no tested crystal was molecular or hydrogen-bonded."}, "notes": ["The indices and the reflectance, at normal incidence, hold well below the gap and above the vibrations, and the polarisability is by Clausius and Mossotti's relation. A single permittivity is a mean over directions, and the single index and the reflectance follow from the mean electronic permittivity. The principal indices are listed lowest first, and the birefringence is their spread.", "Tensors have x along a and y in the plane of a and b, and a Born tensor is that of the atom at its site's listed position, with a row for each direction of the field. An element's sites are numbered in the structure's order.", "The remaining notes are on the crystal's structure and ground state.", "In our tests on oxides, the gap in r²SCAN with a U missed measured ones by 0.5 eV on average, and was about as often too wide as too narrow.", "r²SCAN+U can choose the wrong magnetic order, or give one to a crystal that really has none."], "caution": "Some of these results are doubtful; see the notes after them.", "structure": {"cell": {"a": 9.245, "b": 4.891, "c": 8.328, "beta": 91.85}, "sites": [["Ba", "2a", 0, 0, 0], ["Co", "4c", 0.1675, 0.4405, 0.6475], ["H", "4c", 0.0592, 0.0552, 0.4339], ["P", "4c", 0.1544, 0.5079, 0.2613], ["O", "2b", 0, 0.1713, 0.5], ["O", "4c", 0.0058, 0.5589, 0.7908], ["O", "4c", 0.1794, 0.1986, 0.2546], ["O", "4c", 0.1829, 0.6327, 0.4319], ["O", "4c", 0.2444, 0.1678, 0.8466]], "relaxed_in": "r²SCAN+U (U = 2.3 eV on Co)", "starting_structure": "a calculated one from the Materials Project"}, "values": {"electronic_permittivity": 2.85, "refractive_index": 1.69, "principal_refractive_indices": [1.674, 1.692, 1.697], "birefringence": 0.023, "reflectance_below_the_gap": 0.065, "electronic_polarisability_Å3_per_formula_unit": 17.1, "electronic_permittivity_tensor": [[2.88, 0, -0.01], [0, 2.86, 0], [-0.01, 0, 2.8]], "born_charges_e": [{"site": "Ba", "mean": 2.77, "tensor": [[2.68, 0, 0.09], [0, 2.59, 0], [0.04, 0, 3.03]]}, {"site": "Co", "mean": 2.21, "tensor": [[2.34, -0.1, -0.1], [-0.03, 2.19, -0.03], [-0.01, -0.07, 2.1]]}, {"site": "H", "mean": 0.54, "tensor": [[0.6, -0.05, -0.18], [-0.04, 0.51, -0.05], [-0.16, 0, 0.52]]}, {"site": "P", "mean": 3.39, "tensor": [[3.47, 0.16, 0.18], [0.26, 3.66, 0.1], [0.07, 0.07, 3.03]]}, {"site": "O1", "mean": -1.05, "tensor": [[-1.29, 0, 0.01], [0, -0.85, 0], [0.05, 0, -1.02]]}, {"site": "O2", "mean": -1.79, "tensor": [[-2.48, -0.01, 0.01], [-0.02, -1.46, -0.22], [-0.07, -0.28, -1.43]]}, {"site": "O3", "mean": -1.76, "tensor": [[-1.43, 0.3, -0.19], [0.31, -2.54, 0.03], [-0.21, 0.06, -1.31]]}, {"site": "O4", "mean": -1.72, "tensor": [[-1.3, -0.31, -0.09], [-0.32, -1.62, -0.11], [-0.07, -0.15, -2.23]]}, {"site": "O5", "mean": -1.74, "tensor": [[-1.91, 0.28, 0.33], [0.38, -1.61, -0.05], [0.41, -0.11, -1.69]]}]}, "ground_state": {"method": "r²SCAN+U", "program": "dft", "energy_above_hull_meV_per_atom": 6, "magnetic_order": "antiferromagnetic"}, "notes_on_the_results": {"notes": ["The structure's stability wasn't tested in HSE06. In r²SCAN+U a vibration at Γ is imaginary, at 183i cm⁻¹."]}, "run_times": {"this_property": ["HSE06 single point (32 atoms, 9 k-points, spin-polarised): 4.5 min on 16 vCPUs (Intel Xeon).", "HSE06 DFPT permittivity and Born charges with their ground state (32 atoms, 9 k-points, further k-points of its own for the field's response, spin-polarised): 3.2 min on 32 vCPUs (AMD EPYC).", "Together these used 2.9 vCPU-hours."]}}